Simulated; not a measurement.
{"formula": "CaAgZn3", "space_group": "I4mm", "property": "relaxed structure and formation energy", "method": {"name": "r²SCAN", "program": "dft", "known_error": "On alloys and other crystals with few anions or none in our tests, it missed measured formation enthalpies by 0.05 eV per atom and volumes by 1.5% on average. Its competing phases and elements may have used any of our builds. Put on one zero, their energies agreed within 0.13 meV per atom in nine of ten, but about one magnetic run in fifty ended in another state."}, "notes": ["A learned potential took the relaxation's first steps, and DFT finished it. No distortion of lower symmetry was looked for, except any that an order of spins or orbitals brings, so the crystal may be unstable against one.", "The hull is built from a list of measured and predicted phases of these elements, in the same method. Most of those were relaxed by a learned potential and then loosely by DFT, which in a few left the potential's cell as it was.", "In our tests the cohesive energies of 22 transition metals missed by 0.4 eV per atom on average, and a compound carries its elements' errors in proportion.", "The states at the Fermi level are averaged over about 0.1 eV.", "A label such as Zn1 counts that element's sites, in the structure's order.", "The formation energy is relative to fcc Ca, fcc Ag and hcp Zn.", "Our list of phases has no other structure of this formula, so none was compared."], "values": {"formation_energy_eV_per_atom": -0.208, "energy_above_hull_meV_per_atom": 55, "cohesive_energy_eV_per_atom": 2.08, "band_gap_eV": 0.0, "states_at_fermi_level_per_eV_per_atom": 0.49, "unenhanced_sommerfeld_coefficient_mJ_per_K2_per_mol_of_atoms": 1.15, "density_g_per_cm3": 5.88, "volume_Å3_per_atom": 19.43, "magnetic_order": "none", "dimensions_of_bonding": 3, "is_polar": true, "nearest_neighbours_Å": {"Zn–Zn": 2.53, "Ag–Zn": 2.56, "Ca–Zn": 3.22}, "neighbours": {"Ca": "12 Zn (4 at 3.22, 4 at 3.42 and 4 at 3.55 Å) and 4 Ag at 3.22 Å", "Ag": "5 Zn (1 at 2.56 and 4 at 2.63 Å) and 4 Ca at 3.22 Å", "Zn1": "4 Zn at 2.53 Å, 1 Ag at 2.56 Å and 4 Ca at 3.22 Å", "Zn2": "6 Zn (2 at 2.53 and 4 at 2.95 Å), 2 Ag at 2.63 Å and 4 Ca (2 at 3.42 and 2 at 3.55 Å) [distorted cuboctahedron]"}, "lowest_mixture_of_other_formulas": [{"formula": "CaAgZn5", "space_group": "Pnma", "share_of_atoms": 0.467, "formation_energy_eV_per_atom": -0.245, "structure_is_by_analogy": true}, {"formula": "CaZn5", "space_group": "P6/mmm", "share_of_atoms": 0.267, "formation_energy_eV_per_atom": -0.263, "structure_is_from": "the Materials Project"}, {"formula": "Ca2Ag3Zn", "space_group": "Cm", "share_of_atoms": 0.267, "formation_energy_eV_per_atom": -0.294, "structure_is_from": "OQMD"}], "energy_above_that_mixture_meV_per_atom": 55}, "structure": {"cell": {"a": 4.172, "c": 11.164}, "sites": [["Ca", "2a", 0, 0, 0], ["Ag", "2a", 0, 0, 0.3853], ["Zn", "2a", 0, 0, 0.6146], ["Zn", "4b", 0, 0.5, 0.2424]], "relaxed_in": "r²SCAN", "before_relaxation": {"source": "a calculated one from the Alexandria database", "space_group": "I4mm", "cell": {"a": 4.133, "c": 11.741}, "sites": [["Ca", "2a", 0, 0, 0], ["Ag", "2a", 0, 0, 0.3882], ["Zn", "2a", 0, 0, 0.6096], ["Zn", "4b", 0, 0.5, 0.242]]}}, "notes_on_the_results": {"notes": ["No lower state came from starting with parallel spins."]}, "run_times": {"relaxation_and_ground_state": ["The learned potential PET-MAD, first guess at the structure, which DFT may not use (5 atoms): 17 s on 4 vCPUs (AMD EPYC).", "r²SCAN single point, 5 runs (5 atoms): from 7 s (100 k-points, spin-polarised) to 18 s (400 k-points, spin-polarised, light settings) on 4 vCPUs (Intel Xeon), summing to 68 s.", "r²SCAN relaxation, 2 runs (5 atoms): 18 s (400 k-points, 5 steps) and 26 s (864 k-points, 4 steps) on 4 vCPUs (Intel Xeon).", "r²SCAN single point with band energies (5 atoms, 512 k-points, bands at 187 k-points): 29 s on 4 vCPUs (Intel Xeon).", "Together these used 11 vCPU-minutes."]}}